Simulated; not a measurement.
{"property": "hyperfine couplings of a paramagnetic defect, as ESR and ENDOR would see them", "host": "Hf₀.₅Zr₀.₅O₂ in hafnia's polar orthorhombic form, with Hf and Zr in alternate (001) planes", "formula": "HfZrO4", "defect": "Ga on a site of Hf next to an interstitial H", "symbol": "Ga_Hf–H_i", "charge": 1, "spin_S": "1/2", "method": "Every coupling is calculated by DFT, and not measured, in the plane-wave PAW program VASP 6.6.1 (a patched build), with the tensors as in Szász, Hornos, Marsman and Gali (Phys. Rev. B 88, 075202). Each is under its method's name: the screened hybrid HSE06; DD-PBE0, an unscreened hybrid with a share of 1/ε∞ = 0.205 of exact exchange (with ε∞ from r²SCAN in our DFT code); the meta-GGA r²SCAN; or the GGA PBEsol. With less exact exchange a trapped carrier tends to spread further. The cell has 144 sites, on r²SCAN's lattice from our DFT code, with the Γ point alone, a cutoff of 405 eV and the PAW files Ga_d_GW, H, Hf_sv, O and Zr_sv_GW. The starting structure and the spin came from an earlier search over sites, shapes and spins, in r²SCAN and HSE06 in our DFT code. HSE06 relaxed it at that spin, aiming at forces under 0.05 eV/Å. Each method was then made self-consistent at that one structure and spin, from HSE06's orbitals. The contact term includes VASP's perturbative term for the core's polarisation at O, which VASP finds with a GGA's potential in every method. It leaves out the frozen core's polarisation at Ga, Hf and Zr. No quadrupole coupling is given for Hf, as the field gradient there depends too much on the PAW file or on spin–orbit coupling. The calculation is scalar-relativistic, with no spin–orbit coupling, and so has no g shift and no orbital term. It has no vibrations either. Nuclear spins, moments and abundances are from EasySpin's table, after Stone (IAEA INDC(NDS)-0658 and 0650).", "lab_check": "For nuclei other than transition-metal guests' own, the method passed its check against 73 measured couplings of 45 centres: HSE06's median error in a coupling's size was 7%, with 65 within 30%. DD-PBE0's was 7%, r²SCAN's 10% and PBEsol's 19%. HSE06's median error in 16 measured quadrupole couplings' sizes was 8%, and 58 of 71 centres had the point group of their source's model. Signs weren't checked, and many of the measured values were read from abstracts or from others' tables. Another 8 measured centres have no finished calculation.", "known_error": "In tests in HSE06 on a few centres, the largest coupling of the atom with the most spin changed by up to 7% in a cell twice as large (5 centres, in SiC, AlN, Si₃N₄ and HfO₂), by up to 3% with a higher cutoff and finer grids (9 centres), and by under 1% when relaxed further (10). In the first two of those tests, weaker couplings changed by up to 11% and 6%. All of those were at the Γ point. For five more centres in smaller cells of InGaZnO₄, In₂O₃ and ZnO, three of them at a mean-value point, the higher cutoff and finer grids changed none by over 4%. In narrower gaps the spin reaches further, and the errors are larger: for Se⁺ in Si, in PBEsol, 512 sites on a mesh changed the nearest Si's coupling by about 20%, and a weaker one by over a factor of two. Each PAW file was tested on a few small radicals or free ions, against all-electron X2C in PySCF in the same functional, with the coupling's operator by our own code. Each isotope below has VASP's error in a for the worst test with s-like spin, and for the worst with pure p or d spin, whose a comes from polarisation alone, where there was such a test. Those errors are percentages of the all-electron HSE06 value, and a positive one lies on the side away from zero. With p or d spin, much of r²SCAN's and PBEsol's difference from HSE06 in a is this error in the core's treatment, so b and the atoms' spins compare the functionals more fairly. The field gradients weren't tested in that way. Quadrupole couplings of B, Zn, Ga, Ge and In may be somewhat off. Searching 61 defects again, with three times the random moves, found a lower state at 7 of their 183 stable charges (4%).", "definitions": "Couplings are for H = S·A·I, with the state's whole spin S, and include the sign of the isotope's magnetic moment. The isotropic part a is the contact term. The axial part b is half of the dipolar principal value of largest size, so an axial tensor has a + 2b along its axis and a − b across it. At g = 2, 28.0 MHz splits a line by 1 mT. Vzz is the electric field gradient's principal value of largest size, and η is |Vxx − Vyy|/|Vzz|. In the methods other than HSE06, b and Vzz are from the principal values whose axes lie nearest to HSE06's. An atom's spin is the net spin, in electrons, of all the space that is nearer to it than to any other atom, so a vacancy's is shared among its neighbours. The parts by angular momentum are those within its PAW sphere, which misses much of a diffuse orbital and can take in some of a neighbour's. Places are in Å from the defect's middle. They and the axes are in the Cartesian frame of the primitive cell below. A small v is a vacancy.", "notes": ["The search met a lower state, at this charge or another, in which the host had rearranged further or another defect had formed. That state wasn't taken as a start.", "A small a of Zr is rough, and wasn't used in finding the point group. The couplings were calculated with VASP's fine grid doubled. "], "structure_in_HSE06": {"in_words": "One Ga lies 0.37 Å from a 7-fold site of Hf, with 6 O at 1.92 to 2.50 Å and 1 H at 2.15 Å. One H lies between the sites, with 1 O at 0.98 Å. Those two atoms are 2.15 Å apart.", "atoms_as_element_x_y_z_spin": ["Ga 0.74 0.39 0.68 0.00", "H -0.74 -0.39 -0.68 0.00", "O -0.16 -1.10 -0.33 0.01", "O -1.18 1.34 -1.00 0.00", "O 1.17 -0.77 2.15 0.01", "O -0.73 1.26 1.56 0.00", "O 1.89 1.64 1.71 0.00", "O 1.54 1.45 -0.80 0.02", "O -2.91 -0.77 -0.37 0.00", "Zr -2.46 0.30 -2.24 0.00", "O 2.65 -0.82 -0.39 0.58", "O -1.49 -1.40 -2.88 0.00", "Hf -2.13 -2.44 0.44 0.00", "Zr 0.28 -2.42 -2.22 0.00", "O 1.15 -0.74 -2.93 0.00", "O 4.85 -1.36 -0.36 0.38"]}, "spin_on_all_atoms_by_element": {"HSE06": {"Ga": 0.0, "H": 0.0, "Hf": -0.02, "O": 1.03, "Zr": -0.01}, "DD-PBE0": {"Ga": 0.0, "H": 0.0, "Hf": -0.02, "O": 1.03, "Zr": -0.01}, "r²SCAN": {"Ga": 0.0, "H": 0.0, "Hf": -0.02, "O": 1.03, "Zr": -0.01}, "PBEsol": {"Ga": 0.0, "H": 0.0, "Hf": -0.01, "O": 1.02, "Zr": -0.01}}, "isotopes": {"⁶⁹Ga": {"I": "3/2", "γ/2π_MHz/T": 10.248, "Q_barn": 0.171, "natural_abundance_percent": 60.108, "tests_on_radicals": {"with s-like spin": {"all_electron_a_in_HSE06_MHz": 1783, "VASP's_error_percent": {"HSE06": -1, "r²SCAN": -3, "PBEsol": 0}}, "with pure p spin": {"all_electron_a_in_HSE06_MHz": -310, "VASP's_error_percent": {"HSE06": 22, "r²SCAN": 31, "PBEsol": 5}}, "VASP's_error_in_b_in_HSE06_percent": -2}}, "¹H": {"I": "1/2", "γ/2π_MHz/T": 42.577, "natural_abundance_percent": 99.9885, "tests_on_radicals": {"with s-like spin": {"all_electron_a_in_HSE06_MHz": 1440, "VASP's_error_percent": {"HSE06": 0, "r²SCAN": 1, "PBEsol": 0}}}}, "¹⁷O": {"I": "5/2", "γ/2π_MHz/T": -5.774, "Q_barn": -0.0256, "natural_abundance_percent": 0.038, "tests_on_radicals": {"with s-like spin": {"all_electron_a_in_HSE06_MHz": -275, "VASP's_error_percent": {"HSE06": 3, "r²SCAN": 15, "PBEsol": 6}}, "with pure p spin": {"all_electron_a_in_HSE06_MHz": -58.8, "VASP's_error_percent": {"HSE06": 5, "r²SCAN": 69, "PBEsol": 19}}, "VASP's_error_in_b_in_HSE06_percent": 2}}, "¹⁷⁷Hf": {"I": "7/2", "γ/2π_MHz/T": 1.728, "Q_barn": 3.37, "natural_abundance_percent": 18.6, "tests_on_radicals": {"with pure d spin": "none", "with s-like spin": {"all_electron_a_in_HSE06_MHz": 511, "VASP's_error_percent": {"HSE06": 10, "r²SCAN": 10, "PBEsol": 12}}, "VASP's_error_in_b_in_HSE06_percent": -7}}, "⁹¹Zr": {"I": "5/2", "γ/2π_MHz/T": -3.975, "Q_barn": -0.176, "natural_abundance_percent": 11.22, "tests_on_radicals": {"with pure d spin": {"all_electron_a_in_HSE06_MHz": 241, "VASP's_error_percent": {"HSE06": 16, "r²SCAN": 58}}, "with s-like spin": {"all_electron_a_in_HSE06_MHz": -255, "VASP's_error_percent": {"HSE06": -12, "r²SCAN": -9, "PBEsol": -10}}, "VASP's_error_in_b_in_HSE06_percent": 0}}}, "about_the_shells": "No symmetry was imposed on the runs. The approximate point group has those of the crystal's operations that keep the nearby atoms within 0.07 Å (0.2 Å in a flexible network, if its bonds match), and the main spins and their couplings within 15%, in HSE06 or on a mesh if one was run. Spins and tensors are averaged over it, since the supercell and its k-point often have less symmetry than the defect. Where they split like nuclei by more than that, the group found is too low. A shell is the nuclei of one element that lie about as far from the defect's middle and whose principal values match within about 5% of the largest, by symmetry or by chance. Its values are their mean, and its place, neighbours and axis are those of one of them. Only the defect's own atoms, those with the most spin and the most strongly coupled are given, and none that lies nearly as close to the defect's image in the next cell. The values are for one frozen structure, whose spin can be gathered on fewer atoms than ESR finds. A real centre that hops or tunnels between like distortions shows their average, and one on another of the host's sites may differ.", "approximate_point_group": "C1", "shells": [{"nucleus": "⁶⁹Ga", "count": 1, "role": "the defect's own", "place_Å": "0.74 0.39 0.68", "from_the_nearest_atom_with_the_most_spin_Å": 2.5, "neighbours": "5 O at 1.92 to 2.01 Å and 1 H at 2.15 Å", "spin_on_each_atom": {"HSE06": -0.001, "DD-PBE0": 0.0, "r²SCAN": -0.001, "PBEsol": 0.001}, "spin_in_its_sphere_in_HSE06": {"s": -0.002, "p": -0.002, "d": 0.002}, "isotropic_a_MHz": {"HSE06": -31.0, "DD-PBE0": -29.9, "r²SCAN": -30.0, "PBEsol": -20.1}, "axial_b_MHz": {"HSE06": 0.97, "DD-PBE0": 0.97, "r²SCAN": 0.86, "PBEsol": 0.95}, "principal_values_in_HSE06_MHz": [-32.1, -31.8, -29.1], "axis_of_b_in_HSE06": "0.86 -0.46 -0.23", "quadrupole_coupling_eQVzz/h_MHz": {"HSE06": 16.5, "DD-PBE0": 16.5, "r²SCAN": 16.3, "PBEsol": 16.1}, "η_in_HSE06": 0.69}, {"nucleus": "¹H", "count": 1, "role": "the defect's own", "place_Å": "-0.74 -0.39 -0.68", "from_the_nearest_atom_with_the_most_spin_Å": 3.43, "neighbours": "1 O at 0.98 Å and 1 Zr at 2.42 Å", "spin_on_each_atom": {"HSE06": 0.001, "DD-PBE0": 0.001, "r²SCAN": 0.001, "PBEsol": 0.001}, "isotropic_a_MHz": {"HSE06": 0.06, "DD-PBE0": 0.09, "r²SCAN": -0.1, "PBEsol": 0.03}, "axial_b_MHz": {"HSE06": 1.61, "DD-PBE0": 1.59, "r²SCAN": 1.59, "PBEsol": 1.54}, "principal_values_in_HSE06_MHz": [3.29, -2.48, -0.62], "axis_of_b_in_HSE06": "0.92 -0.34 0.18"}, {"nucleus": "¹⁷O", "count": 1, "role": "the one with the most spin in HSE06", "place_Å": "2.65 -0.82 -0.39", "neighbours": "1 Hf at 2.02 Å, 1 Zr at 2.14 Å and 1 O at 2.27 Å", "spin_on_each_atom": {"HSE06": 0.582, "DD-PBE0": 0.567, "r²SCAN": 0.537, "PBEsol": 0.476}, "spin_in_its_sphere_in_HSE06": {"s": 0.01, "p": 0.492}, "isotropic_a_MHz": {"HSE06": -44.9, "DD-PBE0": -40.1, "r²SCAN": -73.1, "PBEsol": -25.3}, "core's_part_of_a_in_HSE06_MHz": 79.5, "axial_b_MHz": {"HSE06": -92.2, "DD-PBE0": -89.8, "r²SCAN": -85.4, "PBEsol": -73.3}, "principal_values_in_HSE06_MHz": [-229, 48.2, 46.5], "axis_of_b_in_HSE06": "1.00 0.00 0.02", "quadrupole_coupling_eQVzz/h_MHz": {"HSE06": -9.92, "DD-PBE0": -9.61, "r²SCAN": -8.89, "PBEsol": -7.59}, "η_in_HSE06": 0.28}, {"nucleus": "¹⁷O", "count": 1, "place_Å": "4.85 -1.36 -0.36", "from_the_nearest_atom_with_the_most_spin_Å": 2.27, "neighbours": "2 Hf at 2.10 to 2.18 Å, 1 Zr at 2.25 Å and 1 O at 2.27 Å", "spin_on_each_atom": {"HSE06": 0.379, "DD-PBE0": 0.383, "r²SCAN": 0.38, "PBEsol": 0.37}, "spin_in_its_sphere_in_HSE06": {"s": 0.01, "p": 0.327}, "isotropic_a_MHz": {"HSE06": -58.4, "DD-PBE0": -54.1, "r²SCAN": -73.3, "PBEsol": -37.3}, "core's_part_of_a_in_HSE06_MHz": 53.3, "axial_b_MHz": {"HSE06": -61.9, "DD-PBE0": -62.3, "r²SCAN": -61.6, "PBEsol": -57.8}, "principal_values_in_HSE06_MHz": [-182, 4.15, 2.88], "axis_of_b_in_HSE06": "0.90 -0.41 0.16", "quadrupole_coupling_eQVzz/h_MHz": {"HSE06": -5.21, "DD-PBE0": -5.28, "r²SCAN": -5.13, "PBEsol": -4.87}, "η_in_HSE06": 0.09}, {"nucleus": "¹⁷⁷Hf", "count": 1, "place_Å": "3.23 -2.57 0.44", "from_the_nearest_atom_with_the_most_spin_Å": 2.02, "neighbours": "7 O at 2.02 to 2.23 Å", "spin_on_each_atom": {"HSE06": -0.018, "DD-PBE0": -0.017, "r²SCAN": -0.016, "PBEsol": -0.011}, "spin_in_its_sphere_in_HSE06": {"s": -0.001, "p": -0.001, "d": -0.018}, "isotropic_a_MHz": {"HSE06": -25.8, "DD-PBE0": -24.5, "r²SCAN": -24.2, "PBEsol": -19.8}, "axial_b_MHz": {"HSE06": 0.66, "DD-PBE0": 0.6, "r²SCAN": 0.56, "PBEsol": 0.29}, "principal_values_in_HSE06_MHz": [-27.1, -25.9, -24.5]}, {"nucleus": "¹⁷⁷Hf", "count": 1, "place_Å": "5.86 0.32 0.39", "from_the_nearest_atom_with_the_most_spin_Å": 3.49, "neighbours": "7 O at 2.09 to 2.29 Å", "spin_on_each_atom": {"HSE06": -0.004, "DD-PBE0": -0.004, "r²SCAN": -0.004, "PBEsol": -0.003}, "spin_in_its_sphere_in_HSE06": {"d": -0.004}, "isotropic_a_MHz": {"HSE06": -11.8, "DD-PBE0": -11.6, "r²SCAN": -13.0, "PBEsol": -11.3}, "axial_b_MHz": {"HSE06": -0.34, "DD-PBE0": -0.33, "r²SCAN": -0.32, "PBEsol": -0.26}, "principal_values_in_HSE06_MHz": [-12.5, -11.7, -11.2]}, {"nucleus": "¹⁷O", "count": 1, "place_Å": "7.52 -0.77 -0.37", "from_the_nearest_atom_with_the_most_spin_Å": 4.86, "neighbours": "2 Hf at 2.05 to 2.12 Å and 1 Zr at 2.16 Å", "spin_on_each_atom": {"HSE06": 0.021, "DD-PBE0": 0.023, "r²SCAN": 0.033, "PBEsol": 0.046}, "spin_in_its_sphere_in_HSE06": {"s": 0.001, "p": 0.019}, "isotropic_a_MHz": {"HSE06": -3.69, "DD-PBE0": -3.63, "r²SCAN": -5.91, "PBEsol": -3.32}, "core's_part_of_a_in_HSE06_MHz": 3.13, "axial_b_MHz": {"HSE06": -3.81, "DD-PBE0": -4.15, "r²SCAN": -5.66, "PBEsol": -7.31}, "principal_values_in_HSE06_MHz": [-11.3, 0.19, 0.05], "axis_of_b_in_HSE06": "0.87 0.47 0.14", "quadrupole_coupling_eQVzz/h_MHz": {"HSE06": 1.24, "DD-PBE0": 1.16, "r²SCAN": 0.92, "PBEsol": 0.72}, "η_in_HSE06": 0.57}, {"nucleus": "⁹¹Zr", "count": 1, "place_Å": "2.91 0.28 -2.20", "from_the_nearest_atom_with_the_most_spin_Å": 2.14, "neighbours": "7 O at 2.04 to 2.28 Å", "spin_on_each_atom": {"HSE06": -0.008, "DD-PBE0": -0.008, "r²SCAN": -0.008, "PBEsol": -0.006}, "spin_in_its_sphere_in_HSE06": {"s": -0.002, "d": -0.006}, "isotropic_a_MHz": {"HSE06": 7.55, "DD-PBE0": 7.13, "r²SCAN": 6.85, "PBEsol": 5.89}, "axial_b_MHz": {"HSE06": -0.36, "DD-PBE0": -0.36, "r²SCAN": -0.36, "PBEsol": -0.34}, "principal_values_in_HSE06_MHz": [8.24, 7.57, 6.83], "quadrupole_coupling_eQVzz/h_MHz": {"HSE06": 14.5, "DD-PBE0": 14.4, "r²SCAN": 13.8, "PBEsol": 14.0}, "η_in_HSE06": 1.0}], "agreement_between_methods": {"about": "Each is against HSE06. The overlap is 1 − Σ|s − s′|/Σ(|s| + |s′|) over all atoms, and is 1 where their spins are the same. The counts and the mean are over the shells above that have a principal value of 5 MHz or more in HSE06, and the mean is of the changes' sizes, in the principal value whose axis lies nearest to that of HSE06's largest. DD-PBE0 has nearly HSE06's share of exact exchange in this host, so their agreement is little test.", "DD-PBE0": {"overlap_of_the_atoms'_spins": 0.99, "shells_with_the_same_sign_of_a": "7 of 7", "same_strongest_shell": true, "mean_change_in_the_largest_principal_value_percent": 4}, "r²SCAN": {"overlap_of_the_atoms'_spins": 0.96, "shells_with_the_same_sign_of_a": "7 of 7", "same_strongest_shell": true, "mean_change_in_the_largest_principal_value_percent": 14}, "PBEsol": {"overlap_of_the_atoms'_spins": 0.89, "shells_with_the_same_sign_of_a": "7 of 7", "same_strongest_shell": true, "mean_change_in_the_largest_principal_value_percent": 26}}, "host_crystal": {"space_group": "Pc", "primitive_cell_Å": ["0.0000 5.0511 0.0000", "-0.0077 0.0000 5.0781", "5.2654 0.0000 -0.0080"], "supercell_matrix": [[-2, 1, -1], [1, -2, -1], [-1, -2, 1]], "nearest_image_Å": 12.5}, "run_times": ["a rough start in PBEsol or PBEsol+U, an HSE06 relaxation, and the couplings in HSE06 and then in the three other methods, in VASP (145 atoms): 16,336 s on 16 vCPUs (AMD EPYC)."]}